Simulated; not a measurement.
{"formula": "Bi3AuO6", "space_group": "Cmc2_1", "property": "Bader charges", "method": {"name": "r²SCAN, with Bader's analysis of the density", "program": "our DFT code", "known_error": "In our tests on over 100 crystals, our DFT code's and VASP's mean charges of an element differed by 0.01 e in the median, and by about 0.3 e at most, in perchlorates, where our DFT code's match a calculation with all the electrons."}, "notes": ["Sites are numbered by element in the order of the structure's list, and are given only where an element's atoms differ by 0.05 e or more.", "A Bader charge is not an oxidation state: in a salt it's usually smaller, and in an alloy it also counts how the atoms share the space.", "Our own script averages the atoms' charges, and gives any maximum of the density on a bond between two like atoms of a non-metal or metalloid to those atoms.", "The values leave out spin–orbit coupling.", "The remaining notes are on the crystal's structure and ground state.", "In our tests on compounds of Rh, Ir, Pd, Pt or Au with oxygen or a halogen, the gap in r²SCAN was typically 30 to 50% narrower than HSE06's, which may itself be too wide."], "values": {"mean_charges_e": {"Bi": 1.93, "Au": 1.04, "O": -1.14}, "charges_of_unlike_sites_e": {"O1": -1.13, "O2": -1.05, "O3": -1.23, "O4": -1.1}, "mean_basin_volumes_Å3": {"Bi": 19.9, "Au": 20.5, "O": 13.7}}, "structure": {"cell": {"a": 8.68, "b": 13.442, "c": 5.573}, "sites": [["Bi", "4a", 0, 0.0918, 0], ["Bi", "8b", 0.2322, 0.3791, 0.049], ["Au", "4a", 0, 0.3051, 0.4354], ["O", "4a", 0, 0.1695, 0.5883], ["O", "4a", 0, 0.4269, 0.2337], ["O", "8b", 0.1529, 0.0049, 0.7595], ["O", "8b", 0.2309, 0.3059, 0.4092]], "relaxed_in": "r²SCAN", "starting_structure": "a calculated one from the Alexandria database"}, "ground_state": {"method": "r²SCAN", "program": "our DFT code", "energy_above_hull_meV_per_atom": 54, "magnetic_order": "none"}, "run_times": {"this_property": ["Our DFT code, r²SCAN single point with Bader charges (20 atoms, 120 k-points): 44 s on 4 vCPUs (AMD EPYC)."]}}